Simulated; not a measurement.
{"formula": "Hf2RhZn", "space_group": "P4/mmm", "property": "Bader charges", "method": {"name": "r²SCAN, with Bader's analysis of the density", "program": "our DFT code", "known_error": "In our tests on over 100 crystals, our DFT code's and VASP's mean charges of an element differed by 0.01 e in the median, and by about 0.3 e at most, in perchlorates, where our DFT code's match a calculation with all the electrons."}, "notes": ["A Bader charge is not an oxidation state: in a salt it's usually smaller, and in an alloy it also counts how the atoms share the space.", "Our own script averages the atoms' charges, and gives any maximum of the density on a bond between two like atoms of a non-metal or metalloid to those atoms.", "Electrons between the atoms, as in an electride, count as an atom's unless the density has a maximum there.", "The values leave out spin–orbit coupling."], "structure": {"cell": {"a": 4.599, "c": 3.31}, "sites": [["Hf", "2e", 0, 0.5, 0.5], ["Rh", "1a", 0, 0, 0], ["Zn", "1c", 0.5, 0.5, 0]], "relaxed_in": "r²SCAN", "starting_structure": "a calculated one from the Alexandria database"}, "values": {"mean_charges_e": {"Hf": 1.44, "Rh": -1.92, "Zn": -0.95}, "mean_basin_volumes_Å3": {"Hf": 14.6, "Rh": 23.1, "Zn": 17.7}}, "ground_state": {"method": "r²SCAN", "program": "our DFT code", "energy_above_hull_meV_per_atom": 65, "magnetic_order": "none"}, "run_times": {"this_property": ["Our DFT code, r²SCAN single point with Bader charges (4 atoms, 2,800 k-points): 23 s on 4 vCPUs (AMD EPYC)."]}}